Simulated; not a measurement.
{"film": "amorphous In–Ga–Zn oxide (In:Ga:Zn = 1:1:4)", "defect": "an oxygen vacancy", "method": "Plane-wave PAW DFT in VASP 6.6.1, with the potentials In_d, Ga_d_GW, Zn, O and H, at 450 eV, in a periodic amorphous cell of about 72 metal atoms, made self-consistent at the one k-point (¼, ¼, ¼). Each run begins with a rough one in PBEsol, which in a charged cell gives a BRMIX warning, as it starts from neutral atoms. Every run is a single point at a structure that r²SCAN relaxed in our DFT code, in a cell that a learned potential had quenched. A defect's structure is a minimum from a search about one site. It needn't be the lowest there, nor its charge the stable one. The cell has one defect for about 100 O, and a uniform background cancels any charge. Its O are matched to the perfect film's by the least movement, which also names any vacant site, and a distance from the defect is from the nearest of that site and its H. r²SCAN and LAK are meta-GGAs, and HSE06 is a screened hybrid. A shift is a core electron's binding energy, as XPS sees it, less its element's mean in the perfect cell. An initial-state shift has no hole, and is that of the depth of r²SCAN's 1s level, for the metals too. A shift with the hole comes from the cost in total energy of taking an electron from one atom's O 1s, In 3d, Ga 2p or Zn 2p shell and out of the cell, while the valence electrons relax, without spin, and the atoms and the other core electrons are held. That cost less the 1s level's depth is set against its mean over eight O, or two atoms of that metal, drawn at random from the perfect cell, and the difference is added to the initial-state shift. A defect's cell is aligned with the perfect one on the levels of the half of the atoms that lie furthest from the defect. The atoms described are any hydroxyl's O, the nearest metal to any H on metal and, where electrons are trapped, the nearby metal or pair of metals whose spheres gain most s electrons in r²SCAN. Beside an H, those must also match the metals that hold the electrons in our DFT code. If that leaves no O or no metal, the most changed one is added, which is that within 4 Å whose 1s level the defect moves most, up or down. In, Ga and Zn count as bonded to O within 2.65, 2.35 and 2.5 Å, and to H within 2.45, 2.2 and 2.25, and H to O within 1.3.", "film's_making": "The film is modelled by 6 cubic, periodic and stoichiometric cells of 156 atoms, with no surface and no hydrogen of their own. A learned potential cooled each from a melt, at 10 K/ps from 1,900 to 700 K, at no pressure. 2 more of this film's cells were dropped for beginning to crystallise. r²SCAN relaxed the cells to zero pressure, though a cube keeps a shear stress of about 1 GPa, and aged them: it put a vacancy (neutral, and +2) or a proton at each O, or a hydride beside each metal atom, relaxed, undid that and relaxed again, and kept any form that was over 0.04 eV lower with no O–O or metal–metal bond. A wider search can still find lower ones. A sputtered or ALD film isn't made so, and its structure may differ.", "known_errors": "An initial-state shift can have the wrong sign beside a defect: in our first 450 or so defects, r²SCAN's hole added 0.4 to 1.0 eV at a hydroxyl, and took 0.3 to 1.0 eV from a metal with trapped electrons, 0.2 ± 0.1 from a hydride's metal and 0.1 ± 0.2 from an O beside a vacancy. Beside a charged defect that was alone, with no free carriers, the shifts would be roughly 0.2 eV higher for each positive charge and lower for each negative one, which can be 100% of them, and that isn't added. The few drawn atoms leave the zero of the shifts with a hole unsure by about 0.04 eV, or 8% of a shift of 0.5 eV. In five defects' cells, a cutoff of 600 eV or four k-points moved r²SCAN's shifts by at most 0.01 eV, or 2% of their mean size. Between gases, such shifts were within about 5% of those of PySCF with all electrons, though each metal had only two or three gases. No larger cell was tried, and no second code has repeated a film.", "lab_check": "Against hydroxyls' measured O 1s shifts in eight crystalline hydroxides and oxyhydroxides, r²SCAN's were 14% (0.16 eV) off on average, mostly too small, which passes our bar of 25%. LAK's and HSE06's were 12% off. In amorphous InGaZnO₄, ZnGa₂O₄ and ZnAl₂O₄, seven separations of O 1s from a metal's line, less the same in that metal's own oxide, were 92% (0.23 eV) off in r²SCAN, which misses that bar, though the sources themselves scatter by 0.1 to 0.3 eV. The shifts of metal–metal bonds in GaSe and InSe had the right sign and were 33% too small, but are too few for a test. No shift at a vacancy or a hydride was checked.", "series": "XPS shifts: oxygen vacancies in amorphous In–Ga–Zn oxide (In:Ga:Zn = 1:1:4)", "cell": {"name": "cell 5, site 79", "atoms_with_no_defect": "In12 Ga12 Zn48 O84", "side_Å": 12.55, "film's_density_g/cm³": 5.7}, "charge": "0", "metals_about_the_vacant_site_in_the_perfect_film": "Zn3", "atoms_within_4_Å_of_the_defect_or_described_below,_by_their_numbers_in_this_cell,_xyz_in_Å": "the vacant site: 0.00 0.00 0.00; Zn 42: 0.46 -1.34 -0.80; Zn 31: 1.25 1.07 -0.29; Zn 59: -2.03 0.31 0.04; O 153: 0.54 1.97 1.47; O 114: -0.25 -2.81 0.40; Zn 58: 0.87 0.52 2.78; Zn 32: -1.21 -1.99 1.89; O 135: -0.66 -1.14 -2.70; O 117: -2.73 -1.21 0.95; O 141: -2.51 0.94 -1.66; O 142: 2.48 -2.10 0.44; O 108: 3.21 0.70 0.19; Zn 70: -1.32 2.83 1.27; O 144: -0.09 -1.19 3.26; O 124: 1.71 2.56 -1.61; Ga 18: -1.48 0.46 -3.13; O 138: -2.89 1.59 1.40; O 133: 1.58 -2.45 -2.24; Ga 14: 3.38 -0.80 1.27; O 147: -1.58 3.49 -0.51; Zn 33: 1.38 -3.41 1.36; O 74: 2.73 -0.17 2.88; Zn 61: 0.00 3.69 -1.53", "about_this_form": ["In r²SCAN this form's highest filled level lies 0.3 to 0.7 eV under the conduction edge. "], "atoms": [{"line": "O 1s of atom 117", "is": "the most changed O within 4 Å", "neighbours_(and_how_many_O_each_metal_has)": "Ga at 1.82 Å (4 O), Zn at 1.90 Å (3 O), Zn at 1.95 Å (4 O)", "from_the_defect_Å": 3.13, "in_the_perfect_film": "Ga at 1.81 Å (4 O), Zn at 1.95 Å (4 O), Zn at 1.95 Å (4 O)", "moved_from_there_Å": 0.05, "initial-state_shift_in_r²SCAN_eV": -0.14, "of_which_the_change_from_the_perfect_film_eV": 0.3, "shift_with_the_hole_eV": {"r²SCAN": -0.15, "LAK": -0.16, "HSE06": -0.17}}, {"line": "Zn 2p of atom 31", "is": "a metal with a share of the trapped electrons", "neighbours": "O at 2.04, 2.05 and 2.11 Å; nearest metal Zn at 2.58 Å", "from_the_defect_Å": 1.67, "in_the_perfect_film": "O at 1.90, 1.97, 2.01 and 2.06 Å; nearest metal Zn at 3.04 Å", "moved_from_there_Å": 0.31, "s_electrons_gained_in_r²SCAN": 0.06, "initial-state_shift_in_r²SCAN_eV": 0.49, "of_which_the_change_from_the_perfect_film_eV": 0.59, "shift_with_the_hole_eV": {"r²SCAN": -0.19, "LAK": -0.23, "HSE06": -0.25}}, {"line": "Zn 2p of atom 42", "is": "a metal with a share of the trapped electrons", "neighbours": "O at 2.03, 2.14, 2.21 and 2.49 Å; nearest metal Zn at 2.58 Å", "from_the_defect_Å": 1.62, "in_the_perfect_film": "O at 1.90, 2.00, 2.01, 2.19 and 2.43 Å; nearest metal Zn at 3.02 Å", "moved_from_there_Å": 0.31, "s_electrons_gained_in_r²SCAN": 0.05, "initial-state_shift_in_r²SCAN_eV": 0.53, "of_which_the_change_from_the_perfect_film_eV": 0.85, "shift_with_the_hole_eV": {"r²SCAN": -0.11, "LAK": -0.13, "HSE06": -0.19}}], "other_atoms_within_4_Å": {"columns": "the atom (and its neighbours), its distance from the defect in Å, its initial-state shift in r²SCAN, and the change in that from the perfect film, in eV", "rows": ["Zn 59 (3 O, was 4 O) 2.06 0.60 1.01", "O 153 (Zn4) 2.52 0.40 0.20", "O 114 (Zn4) 2.85 -0.09 0.18", "Zn 58 (4 O) 2.96 0.10 0.09", "Zn 32 (4 O) 3.00 -0.30 0.19", "O 135 (GaZn3) 3.00 -0.03 0.06", "O 141 (InGaZn) 3.15 -0.38 0.21", "O 142 (GaZn3) 3.28 -0.18 -0.04", "O 108 (InGaZn) 3.29 0.12 -0.10", "Zn 70 (4 O) 3.37 -0.05 0.08", "O 144 (Zn4) 3.47 0.18 0.09", "O 124 (InZn3) 3.47 0.18 -0.10", "Ga 18 (4 O) 3.49 -0.23 0.04", "O 138 (GaZn3) 3.59 0.57 0.14", "O 133 (GaZn3) 3.68 0.15 0.01", "Ga 14 (4 O) 3.70 -0.06 -0.04", "O 147 (GaZn2) 3.86 -0.31 -0.03", "Zn 33 (4 O) 3.92 -0.25 0.04", "O 74 (Ga2Zn) 3.97 0.37 0.03", "Zn 61 (4 O) 3.99 -0.17 -0.03"]}, "initial-state_shifts_in_r²SCAN_of_the_cell's_83_O": {"mean_change_from_the_perfect_film_of_the_13_within_4_Å_eV": 0.07, "greatest_eV": {"here": 0.84, "at_the_same_sites_in_the_perfect_film": 0.85}, "number_over_+0.8_eV": {"here": 1, "at_the_same_sites_in_the_perfect_film": 1}}, "mean_seconds_for_one_hole_on_16_vCPUs,_with_the_last_two_starting_from_r²SCAN's_orbitals": {"the start in PBEsol": 173, "r²SCAN": 326, "LAK": 271, "HSE06": 1882}, "run_times": ["r²SCAN ground state, with core levels and field gradients, in VASP, 2 runs (155 to 156 atoms): 602 to 891 s each on 16 vCPUs (AMD EPYC).", "single points with a core hole in r²SCAN, then LAK, then HSE06, in VASP, 3 runs (155 atoms): 2,614 to 2,708 s each on 16 vCPUs (AMD EPYC, Intel Xeon).", "LAK ground state, with core levels and field gradients, in VASP (155 atoms): 699 s on 16 vCPUs (AMD EPYC).", "HSE06 ground state, with core levels and field gradients, in VASP (155 atoms): 3,676 s on 16 vCPUs (AMD EPYC)."]}